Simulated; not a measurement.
{"formula": "Tl3Pu3HfS8", "space_group": "R-3m", "property": "altermagnetism and spin splitting", "method": {"name": "r²SCAN+rVV10", "program": "dft", "known_error": "Its classing of a given order agreed with a second analysis for all 137 antiferromagnets in our tests, so it is as sure as the calculated order and structure."}, "notes": ["These values belong to the calculated collinear order, which may well not be the real one, and another order would have others.", "The values leave out spin–orbit coupling.", "The remaining notes are on the crystal's structure and ground state.", "A partly filled 5f shell has several states in r²SCAN, and a calculation can end in one that is up to 0.1 eV per atom above the lowest, with another gap and another ranking of the magnetic orders.", "The moments on plutonium are the spins alone, without the orbital moment, which opposes the spin and is usually as large or larger. The real moments on plutonium, and their order, may be quite different, or they may vanish. With five 5f electrons plutonium's real moment is about 1 μB at most, and with six it is zero, so a larger spin here doesn't mean a larger real moment.", "r²SCAN puts the filled 5f levels of plutonium too high and the empty ones too low, so the real gap may be much wider than r²SCAN's.", "With spin–orbit coupling a gap in r²SCAN+rVV10 is usually too narrow, so it needn't be nearer the real one than the gap without.", "r²SCAN+rVV10 can choose the wrong magnetic order, or give one to a crystal that really has none."], "caution": "The crystal's structure or ground state is in some doubt; see the notes after the results.", "values": {"is_altermagnet": false, "largest_spin_moment_within_a_sphere_μB": 4.71}, "structure": {"cell": {"a": 8.015, "c": 22.291}, "sites": [["Tl", "9d", 0.5, 0, 0.5], ["Pu", "9e", 0.5, 0, 0], ["Hf", "3a", 0, 0, 0], ["S", "6c", 0, 0, 0.2657], ["S", "18h", 0.1541, 0.8459, 0.0642]], "relaxed_in": "r²SCAN+rVV10", "starting_structure": "a calculated one from the Alexandria database"}, "ground_state": {"method": "r²SCAN+rVV10", "program": "dft", "energy_above_hull_meV_per_atom": 27, "magnetic_order": "antiferromagnetic", "kind_of_order_is_decided_in_this_method": false}, "notes_on_the_results": {"notes": ["In the calculated order, spins are parallel out to 6.94 Å, and opposed in all of the Pu–Pu pairs at 7.78 Å and in none at 8.02 Å. The real crystal's pattern can be another.", "It isn't an altermagnet, since a translation takes one spin's atoms to the other's, which makes the two spins' bands the same at every k-point. None of the orders that were searched is one.", "The remaining notes are on the crystal's structure and ground state.", "The magnetic order is undecided, since the lowest states are too close to rank with confidence.", "The ground state's band edges weren't searched for again with spin–orbit coupling, so its gap with that may be too wide."]}}